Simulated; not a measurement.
{"formula": "YAuZnGa2", "space_group": "I-4m2", "property": "plasma frequency and Fermi velocity", "method": {"name": "r²SCAN", "program": "The DFT code and BoltzTraP2 26.3.1", "known_error": "In our tests on 28 metals, its plasma frequencies missed the measured ones by 13% in the median and were mostly too high, most of all in the magnets Fe and FeSn, at 1.7 and 2.6 times the measured."}, "notes": ["BoltzTraP2 interpolated the bands from 210 irreducible k-points. The sums over the Fermi surface are at 300 K, without spin–orbit coupling. The plasma frequency is Drude's, unscreened. All electrons are taken to have one mean free path λ, which isn't calculated. Correlations that make electrons heavier are left out."], "values": {"plasma_frequency_eV": 5.99, "rms_fermi_velocity_1e5_m_per_s": 8.92, "resistivity_times_mean_free_path_1e-16_ohm_m2": 12.8, "lowest_plasma_frequency_eV": 5.52, "highest_plasma_frequency_eV": 6.84, "resistivity_times_mean_free_path_along_best_axis_1e-16_ohm_m2": 9.69, "resistivity_times_mean_free_path_along_worst_axis_1e-16_ohm_m2": 15.3}, "structure": {"cell": {"a": 4.182, "c": 10.672}, "sites": [["Y", "2a", 0, 0, 0], ["Au", "2c", 0, 0.5, 0.25], ["Zn", "2d", 0, 0.5, 0.75], ["Ga", "4e", 0, 0, 0.3877]], "relaxed_in": "r²SCAN", "starting_structure": "a calculated one from the Alexandria database"}, "ground_state": {"method": "r²SCAN", "program": "dft", "energy_above_hull_meV_per_atom": 5, "magnetic_order": "none"}, "notes_on_the_results": {"notes": ["The plasma frequency is 5.52 eV in the ab plane and 6.84 along c, with a root mean square of 5.99. On their own k-mesh, these sums have 0.32 states per eV and atom at the Fermi level.", "The resistivity times λ is 15.3 × 10⁻¹⁶ Ω m² in the ab plane and 9.69 along c, with a harmonic mean of 12.8."]}, "run_times": {"this_property": ["r²SCAN single point with band energies, 3 runs (5 atoms, 512 k-points): from 14 s (bands at 89 k-points) to 30 s (bands at 320 k-points) on 4 vCPUs (AMD EPYC), summing to 64 s.", "BoltzTraP2, band interpolation and Boltzmann transport, 2 runs (5 atoms, 3 bands): 9 s (89 irreducible k-points) and 9 s (210 irreducible k-points) on 4 vCPUs (AMD EPYC).", "Together these used 5.5 vCPU-minutes."]}}